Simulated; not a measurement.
{"formula": "La2Ta2O7F2", "space_group": "C2/m", "property": "Seebeck coefficient against doping and temperature", "of": {"carriers": "electrons"}, "method": {"name": "Boltzmann equation at a constant relaxation time, on HSE06's bands with spin–orbit coupling, as our own script fitted them to its levels and r²SCAN's", "program": "The DFT code and BoltzTraP2 26.3.1", "known_error": "In our only tests with gaps over 1 eV in r²SCAN, on three oxides and TiCoSb, whose gaps reach 2.2 eV, it fell short of all 14 measured coefficients, typically by a third."}, "notes": ["BoltzTraP2 interpolated the bands from 328 k-points that symmetry leaves distinct, and misses further points near the edges by about 1 meV.", "Each mass is that of one parabolic band with as many electrons and the same conductivity or Seebeck coefficient.", "While one sign of carrier conducts, the coefficient depends on how the relaxation time changes with energy, and not on its length. The second set of values has scattering in proportion to the density of states, which in doped crystals missed measurements by more, nearly always falling short, and sometimes had the wrong sign.", "The highest power factor is sought among the dopings of 10¹⁷ to 10²¹ per cm³ that give the coefficient the carriers' own sign, and leave the Fermi level within 0.5 eV of the gap.", "Doping only moves the Fermi level in the static crystal's bands, which is crude at 10²¹ per cm³. Phonon drag and polarons are left out, and whether the crystal can be so doped or so heated isn't calculated.", "The remaining notes are on the crystal's structure and ground state.", "In a wide-gap oxide of Ti, V, Nb, Ta, Mo or W, the gap in r²SCAN is typically 0 to 15% below the measured edge of absorption, by our tests."], "caution": "Some of these results are doubtful; see the notes after them.", "structure": {"cell": {"a": 15.532, "b": 3.915, "c": 6.719, "beta": 114.54}, "sites": [["La", "4i", 0.2991, 0, 0.3013], ["Ta", "4i", 0.0377, 0, 0.3073], ["O", "2a", 0, 0, 0], ["O", "4i", 0.0823, 0, 0.6634], ["O", "4i", 0.1757, 0, 0.4279], ["O", "4i", 0.4531, 0, 0.6588], ["F", "4i", 0.2884, 0, 0.9193]], "relaxed_in": "r²SCAN", "starting_structure": "a guess, made by putting other elements into another crystal's structure, and relaxing or resizing it with learned potentials"}, "values": {"net_doping_per_cm3": [1e+18, 1e+19, 1e+20, 1e+21], "seebeck_coefficient_microvolt_per_K": {"300 K": [-660, -463, -274, -107], "600 K": [-739, -540, -343, -143], "900 K": [-764, -566, -367, -163]}, "seebeck_coefficient_with_scattering_by_density_of_states_microvolt_per_K": {"300 K": [-585, -389, -213, -140], "600 K": [-746, -549, -356, -180], "900 K": [-791, -592, -395, -194]}, "seebeck_coefficient_by_axis_microvolt_per_K": {"best conducting": {"300 K": [-688, -491, -299, -116], "600 K": [-752, -553, -355, -148], "900 K": [-772, -573, -374, -166]}, "second": {"300 K": [-589, -392, -200, -36], "600 K": [-663, -465, -268, -79], "900 K": [-700, -501, -303, -110]}, "third": {"300 K": [-563, -365, -167, 27], "600 K": [-620, -422, -222, -18], "900 K": [-666, -468, -271, -103]}}, "conductivity_over_relaxation_time_1e18_per_ohm_m_s": {"300 K": [0.011, 0.11, 1.1, 11], "600 K": [0.011, 0.11, 1.1, 12], "900 K": [0.012, 0.12, 1.2, 12]}, "conductivity_over_relaxation_time_by_axis_1e18_per_ohm_m_s": {"best conducting": {"300 K": [0.025, 0.25, 2.6, 30], "600 K": [0.03, 0.3, 3.0, 32], "900 K": [0.032, 0.32, 3.2, 34]}, "second": {"300 K": [0.0059, 0.059, 0.52, 2.4], "600 K": [0.0032, 0.032, 0.3, 1.9], "900 K": [0.0024, 0.024, 0.23, 1.7]}, "third": {"300 K": [0.003, 0.03, 0.25, 0.58], "600 K": [0.0012, 0.012, 0.11, 0.44], "900 K": [0.00075, 0.0074, 0.069, 0.38]}}, "fermi_level_above_the_conduction_band_bottom_eV": {"300 K": [-0.12, -0.06, 0.0, 0.1], "600 K": [-0.31, -0.19, -0.07, 0.09], "900 K": [-0.51, -0.33, -0.15, 0.07]}, "conductivity_mass_in_electron_masses": {"300 K": [2.5, 2.5, 2.5, 2.5], "600 K": [2.5, 2.5, 2.5, 2.4], "900 K": [2.4, 2.4, 2.4, 2.4]}, "seebeck_mass_in_electron_masses": {"300 K": [3.6, 3.7, 3.8, 3.9], "600 K": [3.3, 3.3, 3.3, 2.8], "900 K": [2.7, 2.7, 2.7, 2.3]}, "highest_power_factor_over_relaxation_time_1e10_W_per_m_K2_s": {"300 K": 14, "600 K": 25, "900 K": 32}, "doping_at_that_power_factor_per_cm3": {"300 K": 6e+20, "600 K": 7e+20, "900 K": 8e+20}, "seebeck_coefficient_at_that_power_factor_microvolt_per_K": {"300 K": -142, "600 K": -174, "900 K": -181}, "gap_of_these_bands_eV": 4.61}, "ground_state": {"method": "r²SCAN", "program": "dft", "energy_above_hull_meV_per_atom": 0, "magnetic_order": "none"}, "notes_on_the_results": {"notes": ["The bands are r²SCAN's, corrected by a fit to HSE06's own levels at 43 k-points. Near the edges the fit misses a point that is left out of it by about 2 meV, on average.", "The bands have a gap of 4.61 eV, against a gap of 3.57 eV in r²SCAN with spin–orbit coupling. HSE06 places f bands only roughly, so these results would be unreliable if the narrow f bands of La lay near a band edge, which this calculation doesn't tell.", "Within 0.3 eV of their bottom, the conduction bands have minima at the zone-boundary point k = (1, 0, −0.5) (one valley). Here k is in the reciprocal axes of the conventional cell. Valleys with a barrier of under 15 meV between them count as one.", "The values without an axis are for grains of all orientations side by side. In so low a symmetry the axes are the conductivity's principal ones, which are found anew at each doping and temperature. It can conduct under 5% as well along the third as it does at best, so the coefficient there is of little use."]}, "run_times": {"this_property": ["r²SCAN+SOC single point with band energies, 6 runs (13 atoms, 48 k-points): from 8 s (bands at 4 k-points) to 27 s (bands at 99 k-points) on 16 vCPUs (AMD EPYC), summing to 1.9 min.", "Gaussian-process model of a hybrid's correction to the bands, 3 runs: 1 to 2 s each on 4 vCPUs (AMD EPYC), summing to 5 s.", "HSE06+SOC single point with band energies, 2 runs (13 atoms, 36 k-points, light settings): 66 s (bands at 12 k-points) and 83 s (bands at 18 k-points) on 16 vCPUs (AMD EPYC).", "BoltzTraP2, band interpolation and Boltzmann transport (13 atoms, 10 bands, 328 irreducible k-points): 5 s on 4 vCPUs (AMD EPYC).", "BoltzTraP2, band interpolation and search for valleys (13 atoms, 10 bands, 328 irreducible k-points): 2 s on 4 vCPUs (AMD EPYC).", "Together these used 72 vCPU-minutes."]}}